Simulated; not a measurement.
{"formula": "Pt2GaSn", "space_group": "Pnma", "property": "optical response and colour of a metal", "method": {"name": "r²SCAN", "program": "dft", "known_error": "In our tests on 21 metals, its reflectance near 633 nm missed the measured one by 4 percentage points in the median, but by 19 to 28 in copper, TiN and AuAl₂, and in an earlier test by 38 in VN."}, "notes": ["The spectrum is that of independent particles, without local fields or spin–orbit coupling. The free electrons' damping isn't calculated, but taken as 0.1 eV. The transitions between bands are smeared by 0.1 eV, and their lifetimes, which would smooth peaks and dips, are left out.", "A reflectance is a flat surface's at normal incidence, and the colour is that of its mirror reflection in daylight. They and ε are means over polarisations. The film is free-standing and has that mean ε, and the sunlight is AM1.5G. The sphere is far smaller than the wavelength, and a value for a range is a mean over photon energy.", "The lowest plasmon is taken as the first energy at which ε₁ rises through zero with an ε₂ under 2, or under 5 if that zero is sharp. The strongest peak of energy loss can lie far higher. Over 8 eV ε₁ often grazes zero, so the plasmon can be many eV wide, and another zero could have counted. Its energy hasn't been tested against measurement."], "values": {"unscreened_plasma_energy_of_free_electrons_eV": 5.6, "least_unscreened_plasma_energy_over_polarisations_eV": 5.13, "polarisation_of_plasmon_and_onset": "along c", "lowest_plasmon_eV": 15.71, "interband_onset_eV": null, "reflectance_percent": {"450 nm": 50, "550 nm": 53, "633 nm": 57, "650 nm": 56}, "permittivity_at_633_nm": {"ε1": -6.0, "ε2": 14}, "interband_ε2": {"0.5 eV": 70, "0.75 eV": 36, "1 eV": 23, "1.25 eV": 21, "1.5 eV": 17, "2 eV": 13, "3 eV": 9.3, "5 eV": 9.7}, "plasmonic_quality_−ε1/ε2_at_633_nm": 0.43, "colour_CIELAB": {"L*": 78, "a*": 1, "b*": 4, "C*": 5}, "sunlight_absorbed_by_an_opaque_piece_percent": 36, "daylight_through_a_10_nm_film_percent": 32, "width_of_hyperbolic_range_eV": 0.0, "absorption_of_a_small_sphere_in_water_um2_per_um3": {"400 to 700 nm": 18, "700 to 1350 nm": 7.0}, "mean_interband_ε2_from_800_to_2500_nm": 30}, "structure": {"cell": {"a": 6.623, "b": 5.479, "c": 8.046}, "sites": [["Pt", "8d", 0.21, 0.0019, 0.1049], ["Ga", "4c", 0.3828, 0.25, 0.3418], ["Sn", "4c", 0.4327, 0.25, 0.8714]], "relaxed_in": "r²SCAN", "starting_structure": "a calculated one from the Alexandria database"}, "ground_state": {"method": "r²SCAN", "program": "dft", "energy_above_hull_meV_per_atom": 13, "magnetic_order": "none"}, "notes_on_the_results": {"notes": ["The free electrons' plasma energy is 5.60 eV (5.7 along a, 5.1 along b and 6.0 along c). The plasmon is given for light polarised along c, where the crystal conducts best. With the transitions between bands, the lowest plasmon lies at 15.71 eV, where that polarisation's ε₁ rises through zero and ε₂, with the free electrons' part, is 1.4.", "For light polarised along c, the ε₂ of the transitions between bands is already over 1 at 0.3 eV, the lowest energy that is looked at, so no onset is given. A clear window, in which it stays under 1 just above the plasmon, is looked for only where the plasmon lies under 5 eV.", "At 633 nm, by axis, ε is −9.0 + 20i along a, 4.7 + 8.8i along b and −14 + 13i along c. Depending on the polarisation, it reflects 64% along a, 34% along b and 72% along c, a contrast of 38 points.", "Between 0.5 and 5 eV, a small sphere of it in water absorbs with its most prominent peak at 1.59 eV, where its cross-section for each volume is 13 μm² per μm³ and ε is −2.1 + 6.0i for the polarisation that absorbs most. By 5 eV that cross-section has risen further, to 55. The sphere's plasmon needs ε₁ near −3.5 and a small ε₂.", "From 1.68 eV to 5.08 eV, ε₁ is negative for one polarisation and positive for another. But to count as hyperbolic it has to be larger in size than ε₂ in both, and no such range is 0.05 eV wide. Within that stretch it comes nearest at 2.50 eV, where ε is −7.1 + 14i along a, 4.8 + 7.8i along b and −6.9 + 11i along c."]}, "run_times": {"this_property": ["r²SCAN single point with independent-particle optics (16 atoms, 200 k-points, 100-point k-mesh for the optics, 254 bands, k·p interpolation between the k-points): 5.9 min on 4 vCPUs (Intel Xeon)."]}}